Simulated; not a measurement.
{"fragment": "TaI5", "formula": "TaI5", "covered_by": "C2H5*, 7 in the cell, or 5.0 a nm²", "face": "Al₃Ta(110)", "about": "Part of a network of reactions for the thermal atomic layer deposition of Al3Ta on itself. The slab was cut from the crystal at rev-vdW-DF2's lattice (a = 3.846, c = 8.550 Å), and is 8.1 Å thick, with its lowest 57% of atoms held and Al outermost. In rev-vdW-DF2 it had the lowest surface energy of 23 endings of 9 low-index faces that aren't polar, each in its smallest cell, at chemical potentials midway between those of the film's equilibria with its two neighbouring solids. In rev-vdW-DF2's tests of this slab with Cl, CO and an adatom, a finer k-mesh than the energies' moved an energy of adsorption by up to 0.01 eV (0.7%), a wider cell (where the site was the same) by 0.01 eV (0.6%), and more held layers by 0.04 eV (2.3%), where the percentages are of those energies' mean size.", "method": "Plane-wave PAW DFT in our DFT code. rev-vdW-DF2 made the structures and vibrations, from starts that learned potentials proposed, and r²SCAN+rVV10, optB88-vdW and RPBE are single points on those structures. optB88-vdW is close kin to rev-vdW-DF2, so their agreement shows little. RPBE has no dispersion, so it binds large fragments too weakly, to the slab and to each other. A star marks what is adsorbed. Energies are electronic, with no zero-point energy unless they say so. PET-MAD ran with D3 dispersion. The slab is Al66Ta18, with its lowest 48 atoms held, in a cell of 1.40 nm² by 30 Å, with a dipole correction. Its k-mesh is 2×2 shifted for structures and 3×3 for energies, which are extrapolated from a Gaussian smearing of 0.2 eV. Each energy had a search for lower electronic states. rev-vdW-DF2's also tested for a magnet, and the other methods have spin only where it found one. In a bond or a structure the slab's atoms are marked (s) and the layer's (l), and z is from the slab's highest atom under the layer alone. Atoms count as bonded within 1.22 times the sum of their covalent radii plus 0.1 Å, and hollows of different stacking aren't told apart. Wavenumbers are with the slab held still, so by the reduced mass the stretch of a bond to one of its atoms is too low, by up to about half where that atom is much the lighter. The layer is held still too, so the stretch of a heavy atom's bond to one of its light atoms can be several times too low. The layer's copies are spectators, and whatever the equation names is added to them. Every structure has that same count, which stay whole on the slab but are arranged anew, and its energy is taken against the layer alone, as its own search arranged it, which needn't be the lowest way. What is added can squeeze the spectators into the rest of a small cell, which can cost more than on a wide face at this coverage. Only a metal atom that is added, bare or in a complex, may bond to spectators, and not if one of its ligands is their like. Any other bond to one counts as another species, and so as another step. Whether such a layer would form, or last at a process's temperature, isn't tested here.", "the_layer_alone_in_rev-vdW-DF2": {"copies_by_their_bonds": {"C to 1 Al": 7}}, "known_errors": ["Against 9 binding energies of H, O and small molecules on Ru, Rh and Ir, derived from measurements, the mean absolute error was 0.33 eV (29% of the mean size) in rev-vdW-DF2, 0.49 (43%) in r²SCAN+rVV10, 0.33 (29%) in optB88-vdW and 0.29 (25%) in RPBE. In rev-vdW-DF2, all of them were too strong. RPBE's error is mostly that of NH₃ and two alkanes, which it binds too weakly or not at all. In rev-vdW-DF2, 7 differences between them of over 0.2 eV (0.61 on average) were 25% off, and 100% had the right sign. So rev-vdW-DF2 missed our pass mark (0.2 eV and 25%, with differences under 50% off and 85% right in sign). Trends between faces are barely tested. No measured case had a halogen, a precursor or a large ligand, or was on Mo or a compound.", "In all 26 whole reactions that were checked against tabulated enthalpies (of metal halides, carbonyls and RuO₄), all four methods put the way from the gaseous precursor to the film too far uphill, by a mean 1.6 to 1.9 eV a molecule (47% to 57% of the mean size). Their spread doesn't show this error, and how it's shared among the steps is unknown.", "That check is of clean faces. Among spectators only two values were checked, water's binding among O on Ru and CO's barrier to burning among O on Rh (with 0.44 of a layer, against the measured 0.5), and the mean absolute error was 0.18 eV (20% of the mean size) in rev-vdW-DF2, 0.33 (37%) in r²SCAN+rVV10, 0.18 (21%) in optB88-vdW and 0.27 (30%) in RPBE. These are too few for a pass.", "A lower arrangement may exist. A fragment that is no step's reactant has seldom had such a start.", "Of 161 random states and tops on covered faces, a search twice as long from another seed found one lower by over 0.1 eV for 29 (18%), by 1.12 eV at most, and only a higher one for 25. It found one for 1 of the 2 that had none.", "In 14 random cases with no spin in the narrower cells, VASP's r²SCAN+rVV10 gave the saddles' heights over their two ends within 0.008 eV of this program's on average (1.0% of their mean size), and 0.04 eV at worst."], "search": "The learned potential PET-MAD relaxed 56 starts, and then 72 changes to the lowest. The starts brought the free molecule down onto the layer or into a hole in it, or took its poses from the clean face, so a lower form may lie behind a barrier. Some were set aside, as one of the slab's atoms left its site (16 starts). Another learned potential relaxed the lowest again. DFT relaxed 5 of the proposed structures.", "reaction": "TaI5(g) → TaI5*", "its_energy_eV": {"covered": {"rev-vdW-DF2": -0.65, "r²SCAN+rVV10": -0.72, "optB88-vdW": -0.89, "RPBE": 0.46, "range": "1.35 eV, 199% of their mean size (0.24 eV without RPBE)", "signs": "differ, but only by RPBE's"}, "clean": {"rev-vdW-DF2": -2.69, "r²SCAN+rVV10": -2.89, "optB88-vdW": -2.66, "RPBE": -1.1}}, "rise_from_the_clean_face_eV": {"rev-vdW-DF2": 2.04, "r²SCAN+rVV10": 2.17, "optB88-vdW": 1.77, "RPBE": 1.56, "range": "0.61 eV, 32% of their mean size (0.40 eV without RPBE)", "signs": "agree"}, "in_rev-vdW-DF2": {"bonded": "it lies clear of the slab", "bonded_on_the_clean_face": "Ta to 3 Al and 1 Ta; I to 2 Al (×2); I to 1 Al (×2)", "bonds_to_the_slab_Å": "none, and the nearest contact is 5.69 Å", "own_bonds_Å": {"Ta1–I2": 2.72, "Ta1–I3": 2.71, "Ta1–I4": 2.71, "Ta1–I5": 2.71, "Ta1–I6": 2.61}, "bader_charge_e": -0.02, "bader_charges_e": {"Ta1": 1.73, "I2": -0.37, "I3": -0.36, "I4": -0.37, "I5": -0.36, "I6": -0.29}, "work_function_eV": {"the_layer_alone": 4.51, "with_it": 4.73}, "wavenumbers_cm-1": "10 12 14 24 27 28 34 57 59 74 78 79 94 124 159 184 184 209", "to_the_nearest_spectators_Å": ["Ta1–H(l) 2.36", "I5–H(l) 3.30", "I2–H(l) 3.40"], "structure_Å": "Ta1 0.00 0.00 6.10; I2 -0.16 -2.62 5.39; I3 -2.64 0.19 5.48; I4 0.17 2.68 5.70; I5 2.66 -0.14 5.62; I6 -0.10 -0.15 8.70; H(l) -0.02 0.14 3.74; H(l) 5.25 0.62 3.72; H(l) -0.20 -5.53 3.64"}, "notes": ["TaI5* is bound differently on the clean face (Ta to 3 Al and 1 Ta; I to 2 Al (×2); I to 1 Al (×2)), so the two faces' values are of unlike states."], "doubts": ["Some of these results are doubtful; see the notes after them."], "notes_on_the_results": {"doubts": ["In rev-vdW-DF2 1 of 5 starts of TaI5* on the clean face didn't stay as they were. The lowest of those became TaI4* + I*, 1.18 eV below the given state, which may be short-lived."]}, "run_times": ["a search for a fragment's layers with the learned potential PET-MAD (210 atoms): 9,324 s on 16 vCPUs (AMD EPYC).", "anneals by molecular dynamics, and relaxations with a learned potential, and not DFT (133 atoms): 137 s on one shared H100.", "relaxations with a learned potential, and not DFT, 2 runs (133 to 139 atoms): 2 to 3 s each on one shared H100.", "rev-vdW-DF2 relaxation of a slab in our DFT code, 9 runs (133 to 139 atoms): 172 to 1,536 s each on 16 vCPUs (AMD EPYC, Intel Xeon).", "rev-vdW-DF2 single point on a slab in our DFT code, with a search for lower electronic states, 4 runs (133 to 139 atoms): 73 to 488 s each on 16 vCPUs (AMD EPYC, Intel Xeon).", "a search for a fragment's poses with the learned potential PET-MAD (90 atoms): 703 s on 16 vCPUs (Intel Xeon).", "a search for a fragment's poses among spectators with the learned potential PET-MAD (139 atoms): 963 s on 16 vCPUs (AMD EPYC).", "r²SCAN+rVV10 single point on a slab in our DFT code, with a search for lower electronic states, 2 runs (133 to 139 atoms): 241 to 376 s each on 16 vCPUs (AMD EPYC, Intel Xeon).", "optB88-vdW single point on a slab in our DFT code, with a search for lower electronic states, 2 runs (133 to 139 atoms): 72 to 91 s each on 16 vCPUs (AMD EPYC).", "RPBE single point on a slab in our DFT code, with a search for lower electronic states, 2 runs (133 to 139 atoms): 68 to 90 s each on 16 vCPUs (Intel Xeon).", "rev-vdW-DF2 force constants of an adsorbate by finite differences in our DFT code (139 atoms): 801 s on 16 vCPUs (AMD EPYC)."]}